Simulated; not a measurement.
{"formula": "VZn6", "space_group": "Fm-3m", "property": "magnetic moments under pressure", "method": {"name": "r²SCAN, from cells of slightly less and more volume with the shape and atoms relaxed, at 0 K", "program": "dft", "known_error": "In our tests of r²SCAN on three strongly magnetic metals, the net moment's fall with pressure was within 12% of the measured one in two of them, but three times too small in YFe₂, and in 29 crystals whose d ln m/d ln V was 1 or more, another meta-GGA found no magnetic order in half, and typically differed by a factor of two in the rest."}, "notes": ["The remaining notes are on the crystal's structure and ground state.", "r²SCAN can give a metal moments that are too large, or that the real one lacks, and can choose the wrong order."], "structure": {"cell": {"a": 7.578}, "sites": [["V", "4a", 0, 0, 0], ["Zn", "24d", 0, 0.25, 0.25]], "relaxed_in": "r²SCAN", "starting_structure": "a calculated one, made by putting other elements into a structure from the Materials Project or the Crystallography Open Database and relaxing it with the learned potential PET-OMat"}, "values": {"log_moment_slope_with_log_volume": 1.48, "hydrostatic_bulk_modulus_GPa": 90.6}, "ground_state": {"method": "r²SCAN", "program": "dft", "energy_above_hull_meV_per_atom": 44, "magnetic_order": "ferromagnetic"}, "notes_on_the_results": {"notes": ["With 2% less and more volume (steps of 0.02 in ln V), and the shape and atoms relaxed, in the same magnetic order, the pressure changes by +1.90 and −1.72 GPa, which is a bulk modulus of 90.6 GPa.", "The integral of the spin density's size, which is 0.33 μB per atom, changes by −2.88% when squeezed and by +3.05% when stretched, so d ln m/d ln V is 1.48. The net moment changes by −0.015 and +0.017 μB per formula unit."]}, "run_times": {"this_property": ["r²SCAN relaxation in a fixed cell, 3 runs (7 atoms, 9×9×9 k-mesh, spin-polarised, 1 step): 6 to 8 s each on 16 vCPUs (AMD EPYC), summing to 20 s."]}}